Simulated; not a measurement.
{"formula": "Ta3Nb2W4", "space_group": "C2/m", "property": "plasma frequency and Fermi velocity", "method": {"name": "r²SCAN", "program": "The DFT code and BoltzTraP2 26.3.1", "known_error": "In our tests on 28 metals, its plasma frequencies missed the measured ones by 13% in the median and were mostly too high, most of all in the magnets Fe and FeSn, at 1.7 and 2.6 times the measured."}, "notes": ["BoltzTraP2 interpolated the bands from 7453 irreducible k-points. The sums over the Fermi surface are at 300 K, without spin–orbit coupling. The plasma frequency is Drude's, unscreened. All electrons are taken to have one mean free path λ, which isn't calculated. Correlations that make electrons heavier are left out."], "structure": {"cell": {"a": 13.709, "b": 3.218, "c": 7.278, "beta": 108.41}, "sites": [["Ta", "2a", 0, 0, 0], ["Ta", "4i", 0.109, 0, 0.662], ["Nb", "4i", 0.3307, 0, 0.9947], ["W", "4i", 0.2203, 0, 0.3399], ["W", "4i", 0.4416, 0, 0.665]], "relaxed_in": "r²SCAN", "starting_structure": "a calculated one from the Alexandria database"}, "values": {"plasma_frequency_eV": 6.38, "rms_fermi_velocity_1e5_m_per_s": 5.86, "resistivity_times_mean_free_path_1e-16_ohm_m2": 7.86, "lowest_plasma_frequency_eV": 5.55, "highest_plasma_frequency_eV": 7.25, "resistivity_times_mean_free_path_along_best_axis_1e-16_ohm_m2": 6.11, "resistivity_times_mean_free_path_along_worst_axis_1e-16_ohm_m2": 10.1}, "ground_state": {"method": "r²SCAN", "program": "dft", "energy_above_hull_meV_per_atom": 20, "magnetic_order": "none"}, "notes_on_the_results": {"notes": ["The plasma frequency is 7.25 eV along b, 6.22 at 6° from c and 5.55 at 6° from the normal to the bc plane, with a root mean square of 6.38. On their own k-mesh, these sums have 0.77 states per eV and atom at the Fermi level.", "The resistivity times λ is 6.11 × 10⁻¹⁶ Ω m² along b, 8.40 at 14° from c and 10.1 at 14° from the normal to the bc plane, with a harmonic mean of 7.86."]}, "run_times": {"this_property": ["r²SCAN single point with band energies, 15 runs (9 atoms, 288 k-points): from 10 s (bands at 144 k-points) to 26 s (bands at 1,242 k-points) on 16 vCPUs (AMD EPYC), summing to 4.8 min.", "BoltzTraP2, band interpolation and Boltzmann transport, 4 runs (9 atoms): from 7 s (10 bands, 144 irreducible k-points) to 50 s (11 bands, 2,732 irreducible k-points) on 4 vCPUs (AMD EPYC), summing to 80 s.", "BoltzTraP2, band interpolation and Boltzmann transport (9 atoms, 11 bands, 7,453 irreducible k-points): 5.0 min on 32 vCPUs (AMD EPYC).", "Together these used 4.0 vCPU-hours."]}}